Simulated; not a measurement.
{"formula": "Sr3Pd4Sn7", "space_group": "C2/m", "property": "relaxed structure and formation energy", "method": {"name": "r²SCAN", "program": "dft", "known_error": "On alloys and other crystals with few anions or none in our tests, it missed measured formation enthalpies by 0.05 eV per atom and volumes by 1.5% on average. Its competing phases and elements may have used any of our builds. Put on one zero, their energies agreed within 0.13 meV per atom in nine of ten, but about one magnetic run in fifty ended in another state."}, "notes": ["A learned potential took the relaxation's first steps, and DFT finished it. No distortion of lower symmetry was looked for, except any that an order of spins or orbitals brings, so the crystal may be unstable against one.", "The values with spin–orbit coupling rest on a further run, with no atom moved. All the others leave it out.", "The hull is built from a list of measured and predicted phases of these elements, in the same method. Most of those were relaxed by a learned potential and then loosely by DFT, which in a few left the potential's cell as it was.", "In our tests the cohesive energies of 22 transition metals missed by 0.4 eV per atom on average, and a compound carries its elements' errors in proportion.", "The states at the Fermi level are averaged over about 0.1 eV.", "A label such as Sr1 counts that element's sites, in the structure's order.", "The formation energy is relative to fcc Sr (ferromagnetic in r²SCAN, unlike the real metal; the moments lower that metal by about 8 meV per Sr atom), fcc Pd (ferromagnetic in r²SCAN, unlike the real metal; the moments lower that metal by about 10 meV per Pd atom) and grey Sn.", "Our list of phases has no other structure of this formula, so none was compared.", "r²SCAN puts grey tin, the reference for Sn, about 0.1 eV per atom too far below white tin, the metal (against the real difference in Mehl et al., arXiv:2010.07168). So a metal's formation energy can be about 0.1 eV too high for each Sn atom, as our fit to measured intermetallics also finds, with a wide scatter. That changes its energy above the hull only where elemental Sn is a competing phase."], "structure": {"cell": {"a": 17.261, "b": 4.629, "c": 10.331, "beta": 125.33}, "sites": [["Sr", "2a", 0, 0, 0], ["Sr", "4i", 0.3158, 0, 0.3119], ["Pd", "4i", 0.128, 0, 0.8562], ["Pd", "4i", 0.342, 0, 0.715], ["Sn", "2c", 0, 0, 0.5], ["Sn", "4i", 0.1642, 0, 0.4258], ["Sn", "4i", 0.3189, 0, 0.9574], ["Sn", "4i", 0.4978, 0, 0.2734]], "relaxed_in": "r²SCAN", "before_relaxation": {"source": "a calculated one from the Alexandria database", "space_group": "C2/m", "cell": {"a": 17.362, "b": 4.681, "c": 10.381, "beta": 125.49}, "sites": [["Sr", "2a", 0, 0, 0], ["Sr", "4i", 0.3149, 0, 0.3106], ["Pd", "4i", 0.1272, 0, 0.8553], ["Pd", "4i", 0.3416, 0, 0.7167], ["Sn", "2c", 0, 0, 0.5], ["Sn", "4i", 0.1635, 0, 0.4248], ["Sn", "4i", 0.3184, 0, 0.958], ["Sn", "4i", 0.4991, 0, 0.2772]]}}, "values": {"formation_energy_eV_per_atom": -0.644, "energy_above_hull_meV_per_atom": 48, "cohesive_energy_eV_per_atom": 3.83, "band_gap_eV": 0.0, "states_at_fermi_level_per_eV_per_atom": 0.42, "unenhanced_sommerfeld_coefficient_mJ_per_K2_per_mol_of_atoms": 1.0, "density_g_per_cm3": 7.49, "volume_Å3_per_atom": 24.05, "magnetic_order": "none", "formation_energy_with_spin_orbit_eV_per_atom": -0.641, "band_gap_with_spin_orbit_eV": 0.0, "states_at_fermi_level_with_spin_orbit_per_eV_per_atom": 0.42, "dimensions_of_bonding": 3, "is_polar": false, "nearest_neighbours_Å": {"Pd–Sn": 2.7, "Sr–Pd": 3.3, "Sr–Sn": 3.32}, "neighbours": {"Sr1": "6 Pd (2 at 3.30 and 4 at 3.49 Å) and 10 Sn (2 at 3.60, 4 at 3.67 and 4 at 3.71 Å)", "Sr2": "10 Sn at 3.32 to 3.69 Å and 6 Pd (4 at 3.36 to 3.46 and 2 at 3.88 to 3.92 Å)", "Pd1": "6 Sn at 2.80 to 3.00 Å and 4 Sr (1 at 3.30, 2 at 3.36 and 1 at 3.88 Å)", "Pd2": "5 Sn (3 at 2.70, 1 at 2.75 and 1 at 2.78 Å) and 4 Sr (2 at 3.46 and 2 at 3.49 Å)", "Sn1": "2 Pd at 3.00 Å, 6 Sn (4 at 3.28 and 2 at 3.34 Å) and 4 Sr at 3.48 Å [cuboctahedron]", "Sn2": "3 Pd (2 at 2.70 and 1 at 2.78 Å), 5 Sn (2 at 3.30, 1 at 3.34 and 2 at 3.35 Å) and 4 Sr (3 at 3.43 and 1 at 3.60 Å)", "Sn3": "4 Pd (1 at 2.75, 2 at 2.80 and 1 at 2.82 Å), 1 Sn at 2.92 Å and 5 Sr (2 at 3.32, 1 at 3.69 and 2 at 3.71 Å)", "Sn4": "3 Pd (1 at 2.70 and 2 at 2.92 Å), 5 Sn (1 at 2.92, 2 at 3.28 and 2 at 3.30 Å) and 4 Sr (1 at 3.39, 1 at 3.57 and 2 at 3.67 Å)"}, "lowest_mixture_of_other_formulas": [{"formula": "Sr2Pd3Sn5", "space_group": "Ibam", "share_of_atoms": 0.714, "formation_energy_eV_per_atom": -0.682, "structure_is_from": "OQMD"}, {"formula": "SrPdSn2", "space_group": "Cmcm", "share_of_atoms": 0.286, "formation_energy_eV_per_atom": -0.716, "structure_is_by_analogy": true}], "energy_above_that_mixture_meV_per_atom": 48}, "notes_on_the_results": {"notes": ["The relaxed crystal is itself among the listed phases, one from Alexandria.", "No lower state came from starting with parallel or opposed spins."]}, "run_times": {"relaxation_and_ground_state": ["The learned potential PET-MAD, first guess at the structure, which DFT may not use (14 atoms): 14 s on 4 vCPUs (AMD EPYC).", "r²SCAN single point, 2 runs (14 atoms): 24 s (96 k-points, light settings) and 30 s (36 k-points, spin-polarised) on 4 vCPUs (AMD EPYC).", "r²SCAN single point, 8 runs: from 12 s (14 atoms, 96 k-points, spin-polarised, light settings) to 40 s (28 atoms, 48 k-points, spin-polarised, light settings) on 16 vCPUs (AMD EPYC), summing to 2.7 min.", "r²SCAN relaxation, 2 runs (14 atoms): 26 s (135 k-points, 6 steps) and 27 s (288 k-points, 4 steps) on 16 vCPUs (AMD EPYC).", "r²SCAN single point with band energies (14 atoms, 135 k-points, bands at 218 k-points): 34 s on 16 vCPUs (AMD EPYC).", "r²SCAN single point with density of states (14 atoms, 81 k-points, 648-point k-mesh for the density of states): 14 s on 16 vCPUs (AMD EPYC).", "r²SCAN+SOC single point with density of states (14 atoms, 81 k-points, 648-point k-mesh for the density of states): 84 s on 16 vCPUs (AMD EPYC).", "Together these used 97 vCPU-minutes."]}}